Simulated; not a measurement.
{"formula": "Mn3Ni12Sb", "space_group": "P4/mmm", "property": "plasma frequency and Fermi velocity", "method": {"name": "r²SCAN", "program": "The DFT code and BoltzTraP2 26.3.1", "known_error": "In our tests on 28 metals, its plasma frequencies missed the measured ones by 13% in the median and were mostly too high, most of all in the magnets Fe and FeSn, at 1.7 and 2.6 times the measured."}, "notes": ["BoltzTraP2 interpolated the bands from 735 irreducible k-points. The sums over the Fermi surface are at 300 K, without spin–orbit coupling. The plasma frequency is Drude's, unscreened. All electrons are taken to have one mean free path λ, which isn't calculated. Correlations that make electrons heavier are left out.", "These are the figures of the magnetic order that is given, and can change much with that order.", "The remaining notes are on the crystal's structure and ground state.", "r²SCAN can give a metal moments that are too large, or that the real one lacks, and can choose the wrong order."], "structure": {"cell": {"a": 3.601, "c": 14.252}, "sites": [["Mn", "1a", 0, 0, 0], ["Mn", "2g", 0, 0, 0.2434], ["Ni", "1c", 0.5, 0.5, 0], ["Ni", "1d", 0.5, 0.5, 0.5], ["Ni", "2h", 0.5, 0.5, 0.246], ["Ni", "4i", 0, 0.5, 0.1224], ["Ni", "4i", 0, 0.5, 0.367], ["Sb", "1b", 0, 0, 0.5]], "relaxed_in": "r²SCAN", "starting_structure": "a calculated one from the Alexandria database"}, "values": {"plasma_frequency_eV": 4.3, "rms_fermi_velocity_1e5_m_per_s": 4.0, "resistivity_times_mean_free_path_1e-16_ohm_m2": 13.1, "lowest_plasma_frequency_eV": 3.95, "highest_plasma_frequency_eV": 4.47, "resistivity_times_mean_free_path_along_best_axis_1e-16_ohm_m2": 11.5, "resistivity_times_mean_free_path_along_worst_axis_1e-16_ohm_m2": 18.0, "spin_polarisation_of_current_percent": 71}, "ground_state": {"method": "r²SCAN", "program": "dft", "energy_above_hull_meV_per_atom": 12, "magnetic_order": "ferromagnetic"}, "notes_on_the_results": {"notes": ["The plasma frequency is 4.47 eV in the ab plane and 3.95 along c, with a root mean square of 4.30.", "The resistivity times λ is 11.5 × 10⁻¹⁶ Ω m² in the ab plane and 18.0 along c, with a harmonic mean of 13.1.", "The mean plasma frequency is 3.97 eV for the majority spin and 1.65 eV for the minority spin, which add in squares. In these sums the two spins have 0.19 and 0.32 states per eV and atom, with root-mean-square velocities of 6.08 and 1.94 × 10⁵ m/s. With one relaxation time, the current's spin polarisation is 71%, in favour of the majority spin."]}, "run_times": {"this_property": ["r²SCAN single point with band energies, 13 runs (16 atoms, 1,296 k-points, spin-polarised): from 39 s (bands at 150 k-points) to 2.9 min (bands at 245 k-points) on 16 vCPUs, summing to 15 min.", "BoltzTraP2, band interpolation and Boltzmann transport, 4 runs (16 atoms, 25 bands): from 12 s (56 irreducible k-points) to 27 s (735 irreducible k-points) on 4 vCPUs (AMD EPYC), summing to 83 s.", "Together these used 4.1 vCPU-hours."]}}